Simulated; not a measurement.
{"formula": "K2Sc2Sb2O", "space_group": "I4/mmm", "property": "optical response and colour of a metal", "method": {"name": "r²SCAN+rVV10", "program": "dft", "known_error": "In our tests on 21 metals, its reflectance near 633 nm missed the measured one by 4 percentage points in the median, but by 19 to 28 in copper, TiN and AuAl₂, and in an earlier test by 38 in VN."}, "notes": ["The spectrum is that of independent particles, without local fields or spin–orbit coupling. The free electrons' damping isn't calculated, but taken as 0.1 eV. The transitions between bands are smeared by 0.1 eV, and their lifetimes, which would smooth peaks and dips, are left out.", "A reflectance is a flat surface's at normal incidence, and the colour is that of its mirror reflection in daylight. They and ε are means over polarisations. The film is free-standing and has that mean ε, and the sunlight is AM1.5G. The sphere is far smaller than the wavelength, and a value for a range is a mean over photon energy.", "The remaining notes are on the crystal's structure and ground state.", "The ground state's two gaps alone don't show whether spin–orbit coupling has inverted the bands."], "caution": "Some of these results are doubtful; see the notes after them.", "structure": {"cell": {"a": 4.48, "c": 17.907}, "sites": [["K", "4e", 0, 0, 0.1802], ["Sc", "4c", 0, 0.5, 0], ["Sb", "4e", 0, 0, 0.389], ["O", "2a", 0, 0, 0]], "relaxed_in": "r²SCAN+rVV10", "starting_structure": "a calculated one from the Alexandria database"}, "values": {"unscreened_plasma_energy_of_free_electrons_eV": null, "polarisation_of_plasmon_and_onset": "none, as they are those of the mean ε", "lowest_plasmon_eV": null, "interband_onset_eV": null, "reflectance_percent": {"450 nm": 35, "550 nm": 27, "633 nm": 29, "650 nm": 29}, "permittivity_at_633_nm": {"ε1": 8.6, "ε2": 5.3}, "interband_ε2": {"0.5 eV": 4.8, "0.75 eV": 3.4, "1 eV": 3.3, "1.25 eV": 5.1, "1.5 eV": 4.6, "2 eV": 5.4, "3 eV": 7.2, "5 eV": 3.9}, "colour_CIELAB": {"L*": 60, "a*": 5, "b*": -7, "C*": 9}, "sunlight_absorbed_by_an_opaque_piece_percent": 70, "daylight_through_a_10_nm_film_percent": 55, "width_of_hyperbolic_range_eV": 0.0, "absorption_of_a_small_sphere_in_water_um2_per_um3": {"400 to 700 nm": 9.5, "700 to 1350 nm": 3.6}, "mean_interband_ε2_from_800_to_2500_nm": 4.1}, "ground_state": {"method": "r²SCAN+rVV10", "program": "dft", "energy_above_hull_meV_per_atom": 13, "magnetic_order": "none"}, "notes_on_the_results": {"notes": ["In this method it is a semimetal, whose few free carriers depend on how the Fermi level is smeared. Their plasma energy comes out about 0.2 eV (0.3 across c and 0.0 along c), which is too rough to count as a value, and the plasmon gets none either.", "Up to 8 eV, the mean ε₂ of the transitions between bands has local peaks of 6.1 at 2.1 eV, 10 at 4.0 eV and 4.9 at 6.2 eV. It is already over 1 at 0.3 eV, the lowest energy that is looked at, so no onset is given.", "Between 0.5 and 5 eV, a small sphere of it in water absorbs with its most prominent peak at 4.46 eV, where its cross-section for each volume is 76 μm² per μm³ and ε is −1.7 + 4.2i for the polarisation that absorbs most. The sphere's plasmon needs ε₁ near −3.5 and a small ε₂.", "From 5.32 eV to 6.79 eV, ε₁ is negative for one polarisation and positive for another, and that is the widest of several such stretches. But to count as hyperbolic it has to be larger in size than ε₂ in both, and no such range is 0.05 eV wide. Within that stretch it comes nearest at 5.64 eV, where ε is 2.5 + 3.8i across c and −3.1 + 5.3i along c.", "The remaining notes are on the crystal's structure and ground state.", "The ground state's bands, in r²SCAN+rVV10, touch or overlap only slightly, and that functional can close a real gap."]}, "run_times": {"this_property": ["r²SCAN+rVV10 single point with independent-particle optics (7 atoms, 400 k-points, 200-point k-mesh for the optics, 98 bands, k·p interpolation between the k-points): 47 s on 4 vCPUs (Intel Xeon)."]}}